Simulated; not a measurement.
{"subject": "Diffusion of one Rh adatom on Rh(111) with Ge in a quarter of its top layer", "series": ["Rh adatoms on Rh(111), with a solute in a quarter of its top layer, in which the solute changes"], "substrate": "The cell has Rh₆₀Ge₄ and one adatom, in 10.69 × 10.69 Å at 60°, and is 22.1 Å high. It was cut from the fcc crystal (a = 3.780 Å in PBEsol), with close-packed rows along x, and its lowest 32 atoms are held. The added element's arrangement is a chosen model, p(2×2), and wasn't compared with others, such as mixed, clustered or misfitted ones. The clean slab was relaxed in each semilocal method, also from one random shake, which found nothing lower by over 0.02 eV. No other reconstruction was tried, whatever the real face does.", "method": {"PBEsol": "Plane-wave PAW in the DFT code, with a cutoff of 420 eV (the middle of a smooth one), 3 × 3 k-points centred on Γ, Gaussian smearing of 0.15 eV extrapolated to zero, and a dipole correction. Spin is collinear, with a free moment. Each site and saddle is converged to 0.03 eV/Å on DFT's own forces, and each saddle's DFT curvature along its path is negative or nearly zero, unless a doubt says otherwise. Forces had an SCF tolerance of 1e-6 eV an atom, which is looser than the default. Each energy had the default, and the program's search for lower electronic states. In a magnetic slab that search keeps the order of the slab's moments.", "r²SCAN+rVV10": "Converged in the same way at its own lattice constant (+0.2%), with a cutoff of 450 eV. Its points began at PBEsol's, and it had no search of its own for other sites or paths.", "RPBE": "Converged in the same way at its own lattice constant (+1.9%), with a cutoff of 420 eV. Its points began at PBEsol's, and it had no search of its own for other sites or paths.", "search": "The learned potential PET-MAD-S v1.6.0 and then PET-OMAD-S v1.0.0, corrected to this case's 23 PBEsol points, proposed the structures. From 9 unlike places it found 3 sites and traced 6 paths between sites, and 2 exchanges with one surface atom, of which DFT followed the lowest if it came within about 0.6 eV of the hops. Every energy here is DFT's, but which sites a saddle joins, and the stability of each point in other directions, rest on that corrected potential.", "left_out": "The energies have no zero-point or thermal part, and no spin–orbit coupling. The cell is neutral, and the surface has no defects but those named."}, "known_errors": ["No measurement on a strained, capped, alloyed or partly covered metal was compared. Against 87 measured barriers on flat faces, mostly of metals, r²SCAN+rVV10's median error is 26% (0.08 eV), more often too high than too low, which misses our mark of 20%. Between cases that share an adatom or a substrate and differ by over 0.1 eV, it has the right order in 169 of 186 pairs, with a mean error of 47% of the mean difference. The measurements have errors too, and those of different laboratories sometimes differ severalfold. On the 67 that all three have, the median errors are 25% in r²SCAN+rVV10, 26% in PBEsol and 19% in RPBE.", "Against 26 measured adsorption energies of metal atoms, nearly all on metals, r²SCAN+rVV10's median error is 26% (0.53 eV; always guessing the measured median gives 15%), and it binds too strongly in 21. That misses our mark of 10%.", "A harder search from other starts, begun on another potential, was made for 24 random cases of this sort. It changed none of 31 barriers by over 0.03 eV, and 2 more had a value in only one of the searches. Rearranged structures are only met by chance, and it met one over 0.1 eV below the usual search's lowest in 1 of those cases. In one its lowest site was 1.6 eV (20%) higher.", "In 15 random cases on flat metals, two more layers with a finer k-mesh and more vacuum changed barriers by a mean of 0.01 eV (2% of their mean size) and at most 0.03 eV, and adsorption energies by a mean of 0.04 eV (1% or less of their mean size) and at most 0.14 eV. In 1 case the larger cell gave no barrier. In one more the two cells' lowest sites were unlike structures, 2.8 eV apart.", "In 11 random cases on flat metals, a wider cell changed barriers by a mean of 0.01 eV (3% of their mean size) and at most 0.07 eV, and adsorption energies by a mean of 0.04 eV (1% of their mean size) and at most 0.11 eV. In one more the two cells' lowest sites were unlike structures, 1.1 eV apart."], "meanings": "An adsorption energy is from the clean slab and the free atom, and is negative where the atom binds. A barrier for hopping is the highest saddle on the lowest route that was found from the adatom's lowest site to a copy of it, less that site's energy. A structure counts as rearranged, and not as a site, if an atom of the slab has left its place, or if the adatom lies over 2 Å below where it would touch the slab from above (by covalent radii). In an exchange the adatom takes a surface atom's place, and that atom becomes the adatom. Its barrier also counts from the lowest site.", "doubts": ["Some of these results are doubtful; see the notes after them."], "energies_eV": {"barrier for hopping, in the easiest direction": {"PBEsol": 0.637, "r²SCAN+rVV10": 0.616, "RPBE": 0.581}, "barrier for exchange with a surface atom": {"PBEsol": 1.121, "r²SCAN+rVV10": 1.039, "RPBE": 0.982}, "adsorption energy": {"PBEsol": -5.149, "r²SCAN+rVV10": -4.373, "RPBE": -3.856}, "energy after an exchange, from the adatom's lowest site": {"PBEsol": -1.012}}, "agreement_between_methods": ["The barrier for hopping spans 0.056 eV among these 3 methods, or 9% of their mean size.", "The adsorption energy spans 1.293 eV among these 3 methods, or 29% of their mean size.", "Of the easiest hop and exchange, the easiest hop is lower in PBEsol, r²SCAN+rVV10 and RPBE.", "They agree on the sign of each energy that more than one of them gives."], "rates_per_second": {"about": "At 25, 100, 250 and 400 °C, for crossing one copy of that saddle from the site that its barrier counts from, by transition-state theory with no tunnelling or recrossing. Every method takes PBEsol's prefactors, which treat the adatom alone, on a held slab, as a quantum harmonic oscillator. The prefactors haven't been checked against measurements, and an error of 0.1 eV in a barrier changes a rate 49-fold at 25 °C and 5.6-fold at 400 °C.", "hopping, in the easiest direction": {"prefactor": "3.3e12, 3.2e12, 3.2e12, 3.2e12 (from vibrations of 2.6, 4.0 and 5.8 THz at the site, and 3.3 and 5.8 THz across the saddle)", "PBEsol": "5.6e1, 8.1e3, 2.4e6, 5.5e7", "r²SCAN+rVV10": "1.3e2, 1.6e4, 3.8e6, 7.9e7", "RPBE": "4.9e2, 4.6e4, 8.2e6, 1.4e8", "fastest_over_slowest": "8.8, 5.7, 3.5, 2.6"}, "exchange with a surface atom": {"prefactor": "3.3e12, 3.2e12, 3.2e12, 3.2e12 (assumed to be that for hopping in the easiest direction, so these rates may be tenfold off or more)", "PBEsol": "3.7e-7, 2.3e-3, 5.1e1, 1.3e4", "r²SCAN+rVV10": "8.9e-6, 3.0e-2, 3.2e2, 5.4e4", "RPBE": "8.2e-5, 1.8e-1, 1.1e3, 1.4e5", "fastest_over_slowest": "2.2e2, 75, 22, 11"}}, "routes_in_PBEsol": {"barrier for hopping, in the easiest direction": "Routes of this height span the whole plane. On the corrected potential one of them has 3 moves, of 1.9, 1.9 and 2.2 Å, and advances by (-5.3, 0.0) Å.", "barrier for exchange with a surface atom": "On the corrected potential the Ge atom that is pushed out ends 2.4 Å from where the adatom was."}, "sites_and_saddles_in_PBEsol": {"lowest site": {"place": "0.3 Å from an hcp hollow (above an atom of the second layer)", "nearest_neighbours_A": "1 Ge at 2.30, 2 Rh at 2.46", "height_over_the_clean_slab's_outermost_atom_A": 1.62, "most_displaced_atom_of_the_slab": "Ge, by 0.35 Å", "adatom's_Bader_charge_e": -0.14, "adatom's_Hirshfeld_moment_muB": 0.0, "change_in_the_work_function_eV": -0.31, "atoms_around_the_adatom_A": "Rh 0.00 0.00 0.00; Ge 0.00 -1.60 -1.65; Rh 1.41 1.14 -1.66; Rh -1.41 1.14 -1.66; Rh -2.63 -1.24 -1.66; Rh 2.63 -1.24 -1.66; Rh 0.00 0.30 -3.80; Rh 0.00 3.43 -1.68"}, "saddle of the hop": {"energy_over_the_lowest_site_eV": 0.637, "place": "a bridge", "nearest_neighbours_A": "1 Rh at 2.39, 1 Rh at 2.40, 1 Rh at 2.84", "height_over_the_clean_slab's_outermost_atom_A": 1.86, "most_displaced_atom_of_the_slab": "Rh, by 0.19 Å", "adatom's_Bader_charge_e": -0.03, "adatom's_Hirshfeld_moment_muB": 0.0, "change_in_the_work_function_eV": -0.38, "adatom's_rough_share_of_the_motion_along_the_path": 0.85, "atoms_around_the_adatom_A": "Rh 0.00 0.00 0.00; Rh -1.45 -0.04 -1.90; Rh 1.44 -0.14 -1.92; Rh 0.08 2.15 -1.85; Ge 0.04 -2.44 -1.79; Ge -2.68 2.22 -1.85; Ge 2.73 2.19 -1.86; Rh -2.58 -2.46 -1.91; Rh 2.74 -2.47 -1.92; Rh 0.03 -0.93 -4.06"}, "saddle of the exchange": {"energy_over_the_lowest_site_eV": 1.121, "nearest_neighbours_A": "1 Ge at 2.26, 2 Rh at 2.47, 1 Rh at 2.83, 1 Rh at 2.84", "height_over_the_clean_slab's_outermost_atom_A": 1.33, "most_displaced_atom_of_the_slab": "Ge, by 1.91 Å, with its neighbours 1 Rh at 2.26, 2 Rh at 2.34 Å", "adatom's_Bader_charge_e": -0.18, "adatom's_Hirshfeld_moment_muB": 0.0, "change_in_the_work_function_eV": -0.05, "adatom's_rough_share_of_the_motion_along_the_path": 0.57, "atoms_around_the_adatom_A": "Rh 0.00 0.00 0.00; Ge 0.00 2.26 0.03; Rh -1.34 -1.54 -1.40; Rh 1.33 -1.55 -1.40; Rh 2.34 0.90 -1.31; Rh -2.34 0.91 -1.31; Rh 1.31 0.13 -3.52; Rh -1.31 0.14 -3.52; Rh 1.47 3.42 -1.38; Rh -1.47 3.42 -1.38; Rh 0.00 -3.83 -1.38; Rh 0.00 -2.19 -3.56"}, "end of the exchange": {"energy_over_the_lowest_site_eV": -1.012, "nearest_neighbours_A": "1 Ge at 2.40, 1 Rh at 2.60, 1 Rh at 2.61, 2 Rh at 2.67, 2 Rh at 2.68, 1 Rh at 2.73, 2 Rh at 2.80", "height_over_the_clean_slab's_outermost_atom_A": -0.01, "most_displaced_atom_of_the_slab": "Ge, by 2.35 Å, with its neighbours 1 Rh at 2.40, 2 Rh at 2.41 Å", "place": "in the place of the atom that it pushed out", "adatom's_Bader_charge_e": -0.15, "adatom's_Hirshfeld_moment_muB": 0.0, "change_in_the_work_function_eV": -0.05, "atoms_around_the_adatom_A": "Rh 0.00 0.00 0.00; Ge 0.00 1.60 1.78; Rh 1.33 -2.24 -0.04; Rh -1.33 -2.24 -0.04; Rh -2.67 0.06 -0.04; Rh 2.67 0.06 -0.04; Rh -1.34 -0.70 -2.21; Rh 1.34 -0.70 -2.21; Rh 0.00 1.63 -2.19; Rh 1.40 2.43 0.00; Rh -1.41 2.43 0.00; Rh 0.00 -3.02 -2.20; Rh 2.66 1.60 -2.20; Rh -2.66 1.60 -2.20"}, "other site 1": {"energy_over_the_lowest_site_eV": 0.505, "place": "an fcc hollow (above no atom of the second layer)", "nearest_neighbours_A": "3 Rh at 2.47", "height_over_the_clean_slab's_outermost_atom_A": 1.91, "most_displaced_atom_of_the_slab": "Rh, by 0.06 Å", "adatom's_Bader_charge_e": -0.01, "adatom's_Hirshfeld_moment_muB": 0.0, "change_in_the_work_function_eV": -0.4, "atoms_around_the_adatom_A": "Rh 0.00 0.00 0.00; Rh 0.00 1.57 -1.91; Rh 1.36 -0.79 -1.91; Rh -1.36 -0.78 -1.91; Ge 2.69 1.55 -1.92; Ge -2.69 1.55 -1.92; Ge 0.00 -3.11 -1.92"}}, "clean_surface": {"work_function_eV": {"PBEsol": 5.02, "r²SCAN+rVV10": 5.0, "RPBE": 4.73}, "top_layer's_d_band_centre_from_the_Fermi_level_eV": {"PBEsol": {"Rh": -1.76}}, "largest_Hirshfeld_moment_of_an_atom_muB": {"PBEsol": 0.0, "r²SCAN+rVV10": 0.44, "RPBE": 0.0}}, "free_atom": {"moment_muB": {"PBEsol": 3.0, "r²SCAN+rVV10": 3.0, "RPBE": 3.0}}, "notes_on_the_results": {"doubts": ["The clean slab is magnetic in r²SCAN+rVV10 (up to 0.44 μB on an atom), but not in PBEsol and RPBE. That magnetism may be an error of the functional, which its values then carry."]}, "run_times": ["r²SCAN+rVV10 relaxation of a bulk metal in the DFT code (1 atoms): 9 s on 8 vCPUs (AMD EPYC).", "r²SCAN+rVV10 relaxation of a clean slab (64 atoms): 3,634 s on 16 vCPUs (Intel Xeon).", "PBEsol relaxation of a bulk metal in the DFT code (1 atoms): 8 s on 8 vCPUs (AMD EPYC).", "PBEsol relaxation of a clean slab, 2 runs (64 atoms): 67 to 353 s each on 16 vCPUs (AMD EPYC, Intel Xeon).", "search for sites and paths on the learned potential PET-MAD-S v1.6.0 (65 atoms): 383 s on 8 vCPUs (AMD EPYC).", "PBEsol single points that steer the search in the DFT code, 7 runs (65 atoms): 65 to 185 s each on 16 vCPUs (AMD EPYC, Intel Xeon).", "search for sites and paths on the learned potential PET-OMAD-S v1.0.0, corrected to the DFT points so far, 3 runs (65 atoms): 118 to 264 s each on 8 vCPUs (AMD EPYC, Intel Xeon).", "PBEsol points that settle a minimum, and its search for lower states, in the DFT code, 3 runs (65 atoms): 217 to 291 s each on 16 vCPUs (AMD EPYC, Intel Xeon).", "PBEsol points that settle a saddle, and its search for lower states, in the DFT code, 2 runs (65 atoms): 614 to 615 s each on 16 vCPUs (AMD EPYC, Intel Xeon).", "PBEsol single point of a clean slab, with the search for lower states, in the DFT code (64 atoms): 384 s on 16 vCPUs (AMD EPYC).", "PBEsol states of a free atom in the DFT code (1 atoms): 15 s on 8 vCPUs (AMD EPYC).", "PBEsol single points for the adatom's vibrations in the DFT code, 2 runs (65 atoms): 283 to 337 s each on 16 vCPUs (Intel Xeon).", "r²SCAN+rVV10 single point of a clean slab, with the search for lower states, in the DFT code (64 atoms): 545 s on 16 vCPUs (AMD EPYC).", "r²SCAN+rVV10 states of a free atom in the DFT code (1 atoms): 35 s on 8 vCPUs (AMD EPYC).", "r²SCAN+rVV10 points that settle a minimum, and its search for lower states, in the DFT code (65 atoms): 1,754 s on 16 vCPUs (Intel Xeon).", "r²SCAN+rVV10 points that settle a saddle, and its search for lower states, in the DFT code, 2 runs (65 atoms): 713 to 1,247 s each on 16 vCPUs (AMD EPYC, Intel Xeon).", "RPBE relaxation of a bulk metal in the DFT code (1 atoms): 8 s on 8 vCPUs (AMD EPYC).", "RPBE relaxation of a clean slab, 2 runs (64 atoms): 57 to 416 s each on 16 vCPUs (AMD EPYC, Intel Xeon).", "RPBE single point of a clean slab, with the search for lower states, in the DFT code (64 atoms): 255 s on 16 vCPUs (AMD EPYC).", "RPBE states of a free atom in the DFT code (1 atoms): 13 s on 8 vCPUs (AMD EPYC).", "RPBE points that settle a minimum, and its search for lower states, in the DFT code (65 atoms): 621 s on 16 vCPUs (Intel Xeon).", "RPBE points that settle a saddle, and its search for lower states, in the DFT code, 2 runs (65 atoms): 630 to 696 s each on 16 vCPUs (Intel Xeon)."]}